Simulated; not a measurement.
{"formula": "KVAsI6", "space_group": "P312", "property": "band gap", "method": {"name": "HSE06, without phonons or spin–orbit coupling, but for the values that name the coupling", "program": "dft", "known_error": "In our tests on 44 magnetic insulators of 3d metals, HSE06 missed the measured gap, mostly an edge of absorption, by 0.7 eV on average, and was usually too wide."}, "notes": ["Whether the gap is direct is judged in the zone of the magnetic cell, which is twice as large as the crystal's primitive cell and folds its bands.", "Excitations within a partly filled d shell can absorb light far below this gap.", "That is with the moments along c, and is only an estimate, since a magnet's band edges may be other states in the two methods.", "The remaining notes are on the crystal's structure and ground state.", "r²SCAN+U+rVV10 can choose the wrong magnetic order, or give one to a crystal that really has none."], "caution": "The crystal's structure or ground state is in some doubt; see the notes after the results.", "values": {"band_gap_eV": 2.54, "gap_type": "indirect", "least_direct_gap_eV": 2.6, "band_gap_with_spin_orbit_eV": 2.43, "sizes_of_the_largest_moments_within_atomic_spheres_μB": {"V": 2.67}}, "structure": {"cell": {"a": 7.374, "c": 7.461}, "sites": [["K", "1a", 0, 0, 0], ["V", "1d", "1/3", "2/3", 0.5], ["As", "1f", "2/3", "1/3", 0.5], ["I", "6l", 0.0025, 0.3695, 0.7207]], "relaxed_in": "r²SCAN+U+rVV10 (U = 1 eV on V)", "starting_structure": "a calculated one from the Alexandria database"}, "ground_state": {"method": "r²SCAN+U+rVV10", "program": "dft", "energy_above_hull_meV_per_atom": 42, "band_gap_eV": 1.94, "band_gap_with_spin_orbit_eV": 1.82, "magnetic_order": "antiferromagnetic"}, "notes_on_the_results": {"notes": ["The gap with spin–orbit coupling is HSE06's, less the 0.11 eV that the coupling takes from the gap in r²SCAN+U+rVV10 on this structure.", "The remaining notes are on the crystal's structure and ground state.", "The spins lie 7.4 Å or more apart and hardly couple, so they would be paramagnetic at all but the lowest temperatures.", "The ground state's band edges weren't searched for again with spin–orbit coupling, so its gap with that may be too wide."]}, "run_times": {"this_property": ["HSE06 single point with band energies (18 atoms, 12 k-points, bands at 9 k-points, spin-polarised): 4.1 min on 32 vCPUs (Intel Xeon)."]}}